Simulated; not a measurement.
{"series": "Knocking atoms off bare WC(0001), ending in W, along the normal", "what_changes": "the kicked atoms", "about": "These values are gathered from the members' own records, and the series may have further members that aren't given here. A pair of members is compared in the methods that have both. The methods disagree on it if two put it in opposite orders, each by more than any stated margin, and it's otherwise too close to tell if one is within that margin. Signs are counted likewise. A percentage is null where the mean size is within the margin. Agreement between methods doesn't show that they're right.", "quantities": [{"quantity": "the least kick that takes it off, in eV", "methods_and_checks": ["Molecular dynamics in r²SCAN in VASP, on few k-points, with each threshold found to within 3%. Where surfaces are compared, each has one site, chosen for its few bonds to the host, and beside a foreign atom if any is. It needn't be the easiest site. A group's atoms all get the same velocity, and the threshold for a recoil of just one of them could be quite different. A sample was searched again in other functionals. Three thresholds in r²SCAN were checked against electron-beam damage. A threshold's largest part is the energy to free an atom, which was checked by 24 elements' cohesive energies, without zero-point or spin–orbit terms. In r²SCAN those are a mean of 0.36 eV (6%) off, and the differences between elements 0.51 eV (25%), of which 94% have the right sign. The three thresholds meet the marks that were set beforehand, and those differences miss theirs, of 20%. Neither check has a surface of this sort, so it's unchecked."], "members": [{"member": "C from atom 60, with 6 bonds to W", "note": "It probably has to squeeze past another atom. Its own record lists doubts.", "r²SCAN": 12.2}, {"member": "W from atom 72, with 3 bonds to C", "r²SCAN": 12.9}]}, {"quantity": "the frozen removal energy, in eV", "methods_and_checks": ["In VASP, on few k-points. The energy to take the kicked atoms far away with every atom frozen, theirs and the slab's, as single points on the r²SCAN structure. The slab and the free atoms are each neutral, and each the lowest that a few starting spins led to. The other methods start from r²SCAN's electronic states, and only rVV10 has long-range dispersion. Nothing relaxes, so it's more than a desorption energy. It can't be measured."], "members": [{"member": "C from atom 60, with 6 bonds to W", "note": "Its own record lists doubts.", "r²SCAN": 10.48, "r²SCAN+rVV10": 10.67, "PBEsol": 11.1, "RPBE": 9.75}, {"member": "W from atom 72, with 3 bonds to C", "r²SCAN": 12.35, "r²SCAN+rVV10": 12.75, "PBEsol": 13.58, "RPBE": 11.62}], "agreement": {"margin": 0.1, "all methods": {"on_each_member's_sign": {"agree": 2, "disagree": 0}, "on_each_pair's_order": {"agree": 1, "disagree": 0}}, "r²SCAN+rVV10 against r²SCAN": {"on_each_member's_sign": {"agree": 2, "disagree": 0}, "on_each_pair's_order": {"agree": 1, "disagree": 0}, "mean_difference": 0.295, "mean_absolute_difference_as_percent_of_the_mean_size": 2.6, "mean_absolute_difference_in_changes_between_members_as_percent_of_their_mean_size": 11.2}, "PBEsol against r²SCAN": {"on_each_member's_sign": {"agree": 2, "disagree": 0}, "on_each_pair's_order": {"agree": 1, "disagree": 0}, "mean_difference": 0.925, "mean_absolute_difference_as_percent_of_the_mean_size": 8.1, "mean_absolute_difference_in_changes_between_members_as_percent_of_their_mean_size": 32.6}, "RPBE against r²SCAN": {"on_each_member's_sign": {"agree": 2, "disagree": 0}, "on_each_pair's_order": {"agree": 1, "disagree": 0}, "mean_difference": -0.73, "mean_absolute_difference_as_percent_of_the_mean_size": 6.4, "mean_absolute_difference_in_changes_between_members_as_percent_of_their_mean_size": 0.0}}}]}